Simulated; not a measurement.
{"formula": "Na3Sc2PuTe6", "space_group": "C2/m", "property": "band gap", "method": {"name": "HSE06, without phonons or spin–orbit coupling", "program": "dft", "known_error": "We have no test on such magnets, and in our tests on four magnetic dioxides of actinides HSE06 missed the measured gap by 0.3 eV on average."}, "notes": ["Whether the gap is direct is judged in the zone of the magnetic cell, which is twice as large as the crystal's primitive cell and folds its bands.", "Spin–orbit coupling, which is left out, splits a partly filled f shell, and may change this gap markedly.", "The remaining notes are on the crystal's structure and ground state.", "A partly filled 5f shell has several states in r²SCAN, and a calculation can end in one that is up to 0.1 eV per atom above the lowest, with another gap and another ranking of the magnetic orders.", "r²SCAN+rVV10 can choose the wrong magnetic order, or give one to a crystal that really has none."], "caution": "The crystal's structure or ground state is in some doubt; see the notes after the results.", "values": {"band_gap_eV": 1.55, "gap_type": "indirect, but nearly direct", "least_direct_gap_eV": 1.56, "band_gap_with_spin_orbit_eV": null}, "structure": {"cell": {"a": 7.457, "b": 13.005, "c": 7.791, "beta": 108.88}, "sites": [["Na", "2a", 0, 0, 0], ["Na", "4g", 0, 0.3398, 0], ["Sc", "4h", 0, 0.1677, 0.5], ["Pu", "2d", 0, 0.5, 0.5], ["Te", "4i", 0.2259, 0, 0.7271], ["Te", "8j", 0.2512, 0.3247, 0.7286]], "relaxed_in": "r²SCAN+rVV10", "starting_structure": "a calculated one from the Alexandria database"}, "ground_state": {"method": "r²SCAN+rVV10", "program": "dft", "energy_above_hull_meV_per_atom": 7, "band_gap_eV": 0.71, "band_gap_with_spin_orbit_eV": 0.64, "magnetic_order": "antiferromagnetic"}, "notes_on_the_results": {"notes": ["HSE06 with spin–orbit coupling isn't set up here for magnets. The change that the coupling makes in r²SCAN+rVV10 would leave a gap of 1.47 eV, but what it does to this partly filled shell there needn't hold in HSE06.", "The remaining notes are on the crystal's structure and ground state.", "The ground state's moments on plutonium are the spins alone, without the orbital moments that spin–orbit coupling brings. The real moments on plutonium, and their order, may be quite different, or they may vanish.", "The ground state's band edges weren't searched for again with spin–orbit coupling, so its gap with that may be too wide."]}, "run_times": {"this_property": ["HSE06 single point with band energies, 2 runs (24 atoms, 12 k-points, bands at 7 k-points, spin-polarised): 57 to 75 min each on 32 vCPUs (Intel Xeon).", "PBEsol+U single point, 2 runs (24 atoms, 4 k-points, spin-polarised): 46 s to 2.3 min each on 4 vCPUs (Intel Xeon).", "PBEsol+U single point (24 atoms, 4 k-points, spin-polarised): 2.7 min on 16 vCPUs (Intel Xeon).", "PBEsol+U search for the lowest filling of the orbitals (24 atoms, 4 k-points, spin-polarised, light settings): 11 min on 4 vCPUs (Intel Xeon).", "Together these used 72 vCPU-hours."]}}